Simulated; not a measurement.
{"formula": "V4Co5Sb5", "space_group": "I-4", "property": "surface energy and band edges", "of": {"face": "(1 2 0)", "termination": "V4Co5Sb5, with V4Co5Sb5 at 2.02 Å beneath it as cut"}, "method": {"name": "r²SCAN on a slab", "program": "dft", "known_error": "In our r²SCAN tests on ten faces, ionisation energies were 0.8 eV too low on average and up to 1.7 (MgO and ZnO), and seven faces' affinities 0.4 eV off on average and up to 1.2; the surface energy is untested."}, "notes": ["The slab has no spin, so any moment that Co would take up at the face is left out.", "The band edges given are the crystal's own.", "The surface stress is rough: in our test on one face of a metal, it went from 0.8 to 1.9 N/m with the mesh and the thickness.", "The slab is bare and stoichiometric. A learned potential (PET-OMat) chose its cut and starting positions, from which r²SCAN relaxed it, with its middle held. A reconstruction may have been missed.", "The values leave out spin–orbit coupling."], "caution": "Some of these results are doubtful; see the notes after them.", "values": {"surface_energy_J_per_m2": 1.82, "ionisation_energy_eV": 4.79, "electron_affinity_eV": 3.92, "work_function_eV": 4.49, "gap_at_face_eV": 0.0, "tensile_surface_stress_averaged_over_directions_N_per_m": 1.6, "outer_atoms_move_out_from_slab_middle_A": {"Sb": {"least": -0.01, "greatest": 0.33}, "Co": {"least": -0.38, "greatest": -0.11}, "V": -0.18}}, "structure": {"cell": {"a": 9.026, "c": 5.747}, "sites": [["V", "8g", 0.0972, 0.2005, 0.2585], ["Co", "2a", 0, 0, 0], ["Co", "8g", 0.1072, 0.7149, 0.473], ["Sb", "2c", 0, 0.5, 0.25], ["Sb", "8g", 0.0885, 0.2169, 0.7608]], "relaxed_in": "r²SCAN", "starting_structure": "a calculated one from the Open Quantum Materials Database", "slab": {"atoms": 126, "thickness_A": 18.2, "surface_cell": {"a": 5.75, "b": 20.18, "gamma": 90.0}}}, "ground_state": {"method": "r²SCAN", "program": "dft", "energy_above_hull_meV_per_atom": 0, "magnetic_order": "none"}, "notes_on_the_results": {"notes": ["The face has states of its own at the Fermi level. Moments or a larger reconstruction could open a gap and lower the energy.", "HSE06 wasn't run on this slab, and so gives no band edges, but it gives the crystal a gap of 1.34 eV.", "The cut breaks 13.8 V–Sb (2.83 to 3.01 Å), 8.6 Co–Sb (2.44 to 2.52 Å) and 6.9 V–Co (2.35 to 2.50 Å) bonds per nm², for the two new faces together.", "The remaining notes are on the crystal's structure and ground state.", "Without spin–orbit coupling, a narrow gap in r²SCAN of a compound of Sb, Te, Hg or Tl can be too wide as well as too narrow."]}, "run_times": {"this_property": ["The learned potential PET-OMat, first guess at the structure, which DFT may not use (14 atoms): 10 s on 4 vCPUs (AMD EPYC).", "The learned potential PET-OMat, screening and relaxations of candidate slabs, 3 runs (at most 128 atoms): from 48 s (1 face) to 7.0 min (14 faces) on 16 vCPUs, summing to 9.3 min.", "r²SCAN single point, 28 runs: from 23 s (28 atoms, 12 k-points, cell with vacuum) to 18 min (126 atoms, 32 k-points, cell with vacuum) on 16 vCPUs (Intel Xeon), summing to 2.2 h.", "r²SCAN single point (14 atoms, 150 k-points): 81 s on 4 vCPUs (Intel Xeon).", "r²SCAN relaxation in a fixed cell, 16 runs (cell with vacuum): from 56 s (28 atoms, 16 k-points, 6 steps) to 17 min (126 atoms, 18 k-points, 5 steps) on 16 vCPUs (Intel Xeon), summing to 1.9 h.", "HSE06 single point with band energies (14 atoms, 81 k-points, bands at 4 k-points): 69 s on 16 vCPUs (Intel Xeon).", "r²SCAN single point with band energies, 2 runs (14 atoms, bands at 1 k-point): 21 s (81 k-points) and 24 s (5×5×5 k-mesh) on 4 vCPUs (Intel Xeon).", "r²SCAN single point with band energies, 2 runs (84 atoms, 15 k-points, cell with vacuum): 4.8 min (bands at 18 k-points) and 11 min (bands at 17 k-points) on 16 vCPUs (Intel Xeon).", "HSE06 single point, 3 runs (cell with vacuum): from 2.3 min (28 atoms, 12 k-points) to 10 min (56 atoms, 6 k-points) on 16 vCPUs (Intel Xeon), summing to 22 min.", "Together these used 77 vCPU-hours.", "These runs were for 6 cuts of its faces together."]}}